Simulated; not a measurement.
{"formula": "RhCu2Zn5", "space_group": "I4/mmm", "property": "plasma frequency and Fermi velocity", "method": {"name": "r²SCAN", "program": "The DFT code and BoltzTraP2 26.3.1", "known_error": "In our tests on 28 metals, its plasma frequencies missed the measured ones by 13% in the median and were mostly too high, most of all in the magnets Fe and FeSn, at 1.7 and 2.6 times the measured."}, "notes": ["BoltzTraP2 interpolated the bands from 1183 irreducible k-points. The sums over the Fermi surface are at 300 K, without spin–orbit coupling. The plasma frequency is Drude's, unscreened. All electrons are taken to have one mean free path λ, which isn't calculated. Correlations that make electrons heavier are left out."], "structure": {"cell": {"a": 3.793, "c": 14.391}, "sites": [["Rh", "2a", 0, 0, 0], ["Cu", "4e", 0, 0, 0.2467], ["Zn", "2b", 0, 0, 0.5], ["Zn", "8g", 0, 0.5, 0.13]], "relaxed_in": "r²SCAN", "starting_structure": "a calculated one from the Alexandria database"}, "values": {"plasma_frequency_eV": 6.42, "rms_fermi_velocity_1e5_m_per_s": 8.94, "resistivity_times_mean_free_path_1e-16_ohm_m2": 11.0, "lowest_plasma_frequency_eV": 5.07, "highest_plasma_frequency_eV": 6.99, "resistivity_times_mean_free_path_along_best_axis_1e-16_ohm_m2": 9.38, "resistivity_times_mean_free_path_along_worst_axis_1e-16_ohm_m2": 17.0}, "ground_state": {"method": "r²SCAN", "program": "dft", "energy_above_hull_meV_per_atom": 9, "magnetic_order": "none"}, "notes_on_the_results": {"notes": ["The plasma frequency is 6.99 eV in the ab plane and 5.07 along c, with a root mean square of 6.42. On their own k-mesh, these sums have 0.26 states per eV and atom at the Fermi level.", "The resistivity times λ is 9.38 × 10⁻¹⁶ Ω m² in the ab plane and 17.0 along c, with a harmonic mean of 11.0."]}, "run_times": {"this_property": ["r²SCAN single point with band energies, 2 runs (8 atoms, 512 k-points): 15 s (bands at 87 k-points) and 21 s (bands at 180 k-points) on 4 vCPUs (AMD EPYC).", "r²SCAN single point with band energies, 5 runs (8 atoms, 512 k-points): from 11 s (bands at 320 k-points) to 20 s (bands at 1,183 k-points) on 16 vCPUs (AMD EPYC), summing to 70 s.", "BoltzTraP2, band interpolation and Boltzmann transport, 4 runs (8 atoms, 5 bands): from 14 s (87 irreducible k-points) to 23 s (1,183 irreducible k-points) on 4 vCPUs (AMD EPYC), summing to 67 s.", "Together these used 26 vCPU-minutes."]}}